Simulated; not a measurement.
{"formula": "CuAu4Si", "space_group": "P-1", "property": "relaxed structure and formation energy", "method": {"name": "r²SCAN", "program": "our DFT code", "known_error": "On alloys and other crystals with few anions or none in our tests, it missed measured formation enthalpies by 0.05 eV per atom and volumes by 1.5% on average. Its competing phases and elements may have used any of our builds. Put on one zero, their energies agreed within 0.13 meV per atom in nine of ten, but about one magnetic run in fifty ended in another state."}, "notes": ["A learned potential took the relaxation's first steps, and DFT finished it. No distortion of lower symmetry was looked for, except any that an order of spins or orbitals brings, so the crystal may be unstable against one.", "The values with spin–orbit coupling rest on a further run, with no atom moved. All the others leave it out. In our tests on six compounds, our DFT code and VASP differed by 0.01 eV per atom on average in the coupling's effect on the formation energy.", "The hull is built from a list of measured and predicted phases of these elements, in the same method. Most of those were relaxed by a learned potential and then loosely by DFT, which in a few left the potential's cell as it was.", "In our tests the cohesive energies of 22 transition metals missed by 0.4 eV per atom on average, and a compound carries its elements' errors in proportion.", "The states at the Fermi level are averaged over about 0.1 eV.", "A label such as Au1 counts that element's sites, in the structure's order.", "The formation energy is relative to fcc Cu, fcc Au and diamond Si.", "Our list of phases has no other structure of this formula, so none was compared."], "caution": "Some of these results are doubtful; see the notes after them.", "values": {"formation_energy_eV_per_atom": 0.004, "energy_above_hull_meV_per_atom": 36, "cohesive_energy_eV_per_atom": 3.71, "band_gap_eV": 0.0, "states_at_fermi_level_per_eV_per_atom": 0.26, "unenhanced_sommerfeld_coefficient_mJ_per_K2_per_mol_of_atoms": 0.62, "density_g_per_cm3": 14.5, "volume_Å3_per_atom": 16.78, "magnetic_order": "none", "formation_energy_with_spin_orbit_eV_per_atom": -0.009, "band_gap_with_spin_orbit_eV": 0.0, "states_at_fermi_level_with_spin_orbit_per_eV_per_atom": 0.27, "dimensions_of_bonding": 3, "is_polar": false, "nearest_neighbours_Å": {"Au–Si": 2.49, "Cu–Si": 2.62}, "neighbours": {"Cu": "2 Si at 2.62 and 2.99 Å and 10 Au at 2.66 to 3.03 Å [distorted anticuboctahedron]", "Au1": "2 Si at 2.52 and 2.65 Å, 2 Cu at 2.66 and 3.03 Å and 6 Au at 2.79 to 3.01 Å", "Au2": "1 Si at 2.50 Å, 4 Cu at 2.68 to 3.01 Å and 7 Au at 2.81 to 3.00 Å [anticuboctahedron]", "Au3": "2 Si at 2.55 and 2.72 Å, 3 Cu (1 at 2.71, 1 at 2.75 and 1 at 2.98 Å) and 7 Au at 2.81 to 3.00 Å", "Au4": "2 Si at 2.49 and 2.53 Å (111° apart), 6 Au at 2.79 to 3.01 Å and 1 Cu at 2.83 Å", "Si": "7 Au at 2.49 to 2.72 Å and 2 Cu at 2.62 and 2.99 Å"}, "shortest_distances_of_other_pairs_Å": {"Cu–Cu": 3.78}, "lowest_mixture_of_other_formulas": [{"formula": "Au4Si", "space_group": "I-42m", "share_of_atoms": 0.694, "formation_energy_eV_per_atom": -0.019, "structure_is_from": "OQMD"}, {"formula": "CuAu2", "space_group": "I4/mmm", "share_of_atoms": 0.167, "formation_energy_eV_per_atom": -0.046, "structure_is_from": "Alexandria"}, {"formula": "Cu4Si", "space_group": "P2_13", "share_of_atoms": 0.139, "formation_energy_eV_per_atom": -0.081, "structure_is_from": "our own calculations"}], "energy_above_that_mixture_meV_per_atom": 36}, "structure": {"cell": {"a": 4.612, "b": 4.917, "c": 9.54, "alpha": 107.23, "beta": 101.92, "gamma": 91.14}, "sites": [["Cu", "2i", 0.1671, 0.2697, 0.3448], ["Au", "2i", 0.1192, 0.7207, 0.185], ["Au", "2i", 0.2539, 0.8255, 0.5058], ["Au", "2i", 0.332, 0.4502, 0.6802], ["Au", "2i", 0.2786, 0.1746, 0.0538], ["Si", "2i", 0.347, 1.0289, 0.7856]], "relaxed_in": "r²SCAN", "before_relaxation": {"source": "a calculated one from the Alexandria database", "space_group": "P-1", "cell": {"a": 4.537, "b": 5.033, "c": 9.304, "alpha": 103.06, "beta": 97.26, "gamma": 91.27}, "sites": [["Cu", "2i", 0.1995, 0.2825, 0.3437], ["Au", "2i", 0.1617, 0.7733, 0.1709], ["Au", "2i", 0.2506, 0.8227, 0.4989], ["Au", "2i", 0.3012, 0.4214, 0.681], ["Au", "2i", 0.3546, 0.2545, 0.0482], ["Si", "2i", 0.3024, 0.9669, 0.7776]]}}, "notes_on_the_results": {"notes": ["The crystal's relaxation moved far from the starting structure.", "No lower state came from starting with parallel spins."]}, "run_times": {"relaxation_and_ground_state": ["The learned potential PET-MAD, first guess at the structure, which DFT may not use (12 atoms): 12 s on 4 vCPUs (Intel Xeon).", "Our DFT code, r²SCAN single point (12 atoms, 48 k-points, spin-polarised): 40 s on 4 vCPUs (Intel Xeon).", "Our DFT code, r²SCAN single point, 4 runs (12 atoms): from 8 s (180 k-points, light settings) to 32 s (528 k-points) on 16 vCPUs, summing to 82 s.", "Our DFT code, r²SCAN relaxation (12 atoms, 224 k-points, 9 steps): 34 s on 16 vCPUs (AMD EPYC).", "Our DFT code, r²SCAN single point with band energies (12 atoms, 256 k-points, bands at 562 k-points): 30 s on 16 vCPUs (AMD EPYC).", "Our DFT code, r²SCAN single point with density of states (12 atoms, 108 k-points, 864-point k-mesh for the density of states): 22 s on 16 vCPUs (Intel Xeon).", "Our DFT code, r²SCAN+SOC single point with density of states (12 atoms, 108 k-points, 864-point k-mesh for the density of states): 2.3 min on 16 vCPUs (Intel Xeon).", "Together these used 85 vCPU-minutes."]}}